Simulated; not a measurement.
{"series": "Zr(MeCp)* (MeCp is methylcyclopentadienyl, C6H7), on the clean faces of conductors", "what_changes": "the face", "about": "These values are gathered from the members' own records, and the series may have further members that aren't given here. A pair of members is compared in the methods that have both. The methods disagree on it if two put it in opposite orders, each by more than any stated margin, and it's otherwise too close to tell if one is within that margin. Signs are counted likewise. A percentage is null where the mean size is within the margin. Agreement between methods doesn't show that they're right.", "quantities": [{"quantity": "the energy of Zr(solid) + 6 CH4(g) → Zr(MeCp)* + 8.5 H2(g), in eV", "methods_and_checks": ["Plane-wave PAW DFT. rev-vdW-DF2 made the structures and vibrations, from starts that learned potentials proposed, and r²SCAN+rVV10, optB88-vdW and RPBE are single points on those structures. optB88-vdW is close kin to rev-vdW-DF2, so their agreement shows little, and RPBE has no dispersion, so it binds large fragments too weakly. A star marks what is adsorbed. Each fragment is alone in its cell on a clean face, where a film that grows is crowded and rough. Energies are electronic, with no zero-point energy unless they say so. Against 9 binding energies of H, O and small molecules on Ru, Rh and Ir, derived from measurements, the mean absolute error was 0.33 eV (29% of the mean size) in rev-vdW-DF2, 0.49 (43%) in r²SCAN+rVV10, 0.33 (29%) in optB88-vdW and 0.29 (25%) in RPBE. In rev-vdW-DF2, all of them were too strong. RPBE's error is mostly that of NH₃ and two alkanes, which it binds too weakly or not at all. In rev-vdW-DF2, 7 differences between them of over 0.2 eV (0.61 on average) were 25% off, and 100% had the right sign. So rev-vdW-DF2 missed our pass mark (0.2 eV and 25%, with differences under 50% off and 85% right in sign). Trends between faces are barely tested. No measured case had a halogen, a precursor or a large ligand, or was on Mo or a compound. In all 26 whole reactions that were checked against tabulated enthalpies (of metal halides, carbonyls and RuO₄), all four methods put the way from the gaseous precursor to the film too far uphill, by a mean 1.6 to 1.9 eV a molecule (47% to 57% of the mean size). Their spread doesn't show this error, and how it's shared among the steps is unknown."], "members": [{"member": "D0₂₃-ZrAl₃(110)", "rev-vdW-DF2": 3.88, "r²SCAN+rVV10": 4.48, "optB88-vdW": 3.84, "RPBE": 5.15}, {"member": "ZrSi₂(021)", "rev-vdW-DF2": 3.15, "r²SCAN+rVV10": 3.7, "optB88-vdW": 3.12, "RPBE": 4.67}], "agreement": {"margin": 0.05, "all methods but RPBE": {"on_each_member's_sign": {"agree": 2, "disagree": 0}, "on_each_pair's_order": {"agree": 1, "disagree": 0}}, "all methods": {"on_each_member's_sign": {"agree": 2, "disagree": 0}, "on_each_pair's_order": {"agree": 1, "disagree": 0}}, "r²SCAN+rVV10 against rev-vdW-DF2": {"on_each_member's_sign": {"agree": 2, "disagree": 0}, "on_each_pair's_order": {"agree": 1, "disagree": 0}, "mean_difference": 0.575, "mean_absolute_difference_as_percent_of_the_mean_size": 16.4, "mean_absolute_difference_in_changes_between_members_as_percent_of_their_mean_size": 6.8}, "optB88-vdW against rev-vdW-DF2": {"on_each_member's_sign": {"agree": 2, "disagree": 0}, "on_each_pair's_order": {"agree": 1, "disagree": 0}, "mean_difference": -0.035, "mean_absolute_difference_as_percent_of_the_mean_size": 1.0, "mean_absolute_difference_in_changes_between_members_as_percent_of_their_mean_size": 1.4}, "RPBE against rev-vdW-DF2": {"on_each_member's_sign": {"agree": 2, "disagree": 0}, "on_each_pair's_order": {"agree": 1, "disagree": 0}, "mean_difference": 1.4, "mean_absolute_difference_as_percent_of_the_mean_size": 39.7, "mean_absolute_difference_in_changes_between_members_as_percent_of_their_mean_size": 34.2}}}]}